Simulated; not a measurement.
{"formula": "Cu2SiS3", "space_group": "Cmc2_1", "property": "point defect", "of": {"defect": "Cu vacancy"}, "method": {"name": "HSE06 supercell at one k-point, with the atoms relaxed from where r²SCAN left them after a search in PBEsol, and corrected for its size, with r²SCAN's changes of energy in a larger supercell of 144 atoms", "program": "VASP 6.6.1, with our DFT code for the band gap and the permittivities, and pydefect 0.10.1 for the correction", "known_error": "This sort of defect wasn't checked systematically, but donors' levels deeper than 0.1 eV were 0.3 eV from measured ones on average, and anion vacancies' 0.5 eV; those tests had no larger supercell and no relaxation in the hybrid."}, "notes": ["Charges from +1 to −1 were calculated, in a supercell of 72 atoms whose images lie 10.9 Å apart. There, at one mean-value k-point, away from Γ, VASP relaxed six defect structures with PBEsol, and then, with r²SCAN, the best at each charge that the defect held. A relaxation stops, often at its first step in the second functional, once it is predicted to gain under 4 meV more in the first or 8 meV in the second, and that gain is counted. One that runs out of steps may have up to 50 meV left. The size correction (after Kumagai and Oba) uses a static permittivity of 9.0 to 10.6 by axis.", "The remaining notes are on the crystal's structure and ground state.", "r²SCAN puts Cu's and Ag's filled d levels too high, so such a compound's gap is typically 0.6 to 1.1 eV too narrow, and can close."], "caution": "Some of these results are doubtful; see the notes after them.", "values": {"host_band_gap_eV": 2.46, "stable_charges": [0, -1], "transition_levels": [{"charges": "0/-1", "above_valence_band_eV": 0.12, "below_conduction_band_eV": 2.34, "kind": "shallow acceptor"}]}, "structure": {"cell": {"a": 10.912, "b": 6.351, "c": 6.043}, "sites": [["Cu", "8b", 0.1614, 0.1638, 0], ["Si", "4a", 0, 0.3309, 0.471], ["S", "4a", 0, 0.3448, 0.8429], ["S", "8b", 0.1616, 0.177, 0.375]], "relaxed_in": "r²SCAN", "starting_structure": "a calculated one from the Materials Project"}, "ground_state": {"method": "r²SCAN", "program": "our DFT code", "energy_above_hull_meV_per_atom": 8, "magnetic_order": "none"}, "notes_on_the_results": {"notes": ["VASP then relaxed the perfect cell and two of the defect's structures in HSE06, on the same lattice. The perfect cell's atoms moved by up to 0.03 Å, which gained 0.14 eV, and the defect's structures were given the same moves beforehand. The valence-band top is the perfect cell's highest level, moved by r²SCAN's step from its k-point to the true top. The gap of 2.46 eV is HSE06's by our DFT code on r²SCAN's structure, plus the 0.07 eV by which relaxing widened it at the cell's k-point.", "With r²SCAN, VASP also relaxed the states that are stable or nearly so in a larger supercell, of 144 atoms whose images lie 14.0 Å apart, and corrected them likewise. That changed their energies by +0.03 eV at −1. HSE06 wasn't run in that cell, and its energies at those charges are given the same changes.", "As the Fermi level rises through the gap, the defect's charge goes from 0 to −1. (0/−1) is shallow: no deeper state of its hole was found, and a hydrogen-like model with a calculated band mass of 0.79 free-electron masses binds it by roughly 0.12 eV. No positive state was found to be stable in the gap.", "Counting from the valence-band top, the study from r²SCAN's energies, in HSE06's gap of 2.39 eV on r²SCAN's structure, has (0/−1) shallow, about 0.12 eV from the valence-band top by a hydrogen-like model.", "At a charge of −1, its 4 nearest S (at first 2.28 to 2.32 Å away) move about 0.1 Å inwards.", "In HSE06 some of the charge is in a band at a charge of 0, so that state is left out.", "The defect's own relaxation in HSE06 gained 0.01 eV at −1.", "These further numbers aren't settled. A state at a charge of 0 isn't counted, since some of the charge is in a band. If it is counted, then by HSE06's own states, at 0 and −1, (0/−1) lies 0.15 eV above the valence-band top. The energy of so spread a hole depends on the cell. At its one k-point, the perfect crystal's highest filled level lies 0.16 eV below the valence-band top, and the hole gains up to 0.10 eV by exchange with itself.", "A shallow level's depth isn't the hybrid's own, since the model takes its mass and permittivity from the study in r²SCAN. HSE06 often makes so wide a gap too narrow, by a few tenths of an eV or, in the widest, by over 2 eV, so levels may lie further from one edge or both than is given, and one just inside the true gap may be missed.", "Another form of this crystal is 2 meV per atom lower, so this one may be unstable to a distortion that this supercell can't hold."]}, "run_times": {"this_property": ["Our DFT code, r²SCAN single point (12 atoms, 48 k-points): 7 s on 4 vCPUs (AMD EPYC).", "Our DFT code, HSE06 single point with band energies (12 atoms, 60 k-points, bands at 7 k-points): 1.8 min on 16 vCPUs (AMD EPYC).", "Our DFT code, r²SCAN single point with band energies (12 atoms, 90 k-points, bands at 4 k-points): 15 s on 4 vCPUs (AMD EPYC).", "Our DFT code, r²SCAN DFPT Γ-point phonons, permittivity and Born charges with their ground state (12 atoms, 72 k-points, further k-points of its own for the field's response): 42 s on 16 vCPUs (AMD EPYC).", "pydefect, finite-size charge corrections, 7 runs: 2 to 3 s each on 4 vCPUs (AMD EPYC), summing to 17 s.", "Its runs, timed or not, include those on the perfect crystal, and the semilocal search for the defect's structures."]}}